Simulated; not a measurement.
{"formula": "Sr4AsSe2I", "space_group": "P2/m", "property": "spin–orbit splittings at the band edges", "method": {"name": "r²SCAN with spin–orbit coupling", "program": "dft", "known_error": "In our tests on 11 semiconductors with no atom heavier than tellurium, r²SCAN's split-off energies were typically 5% under the measured ones (in Carrier and Wei, arXiv:cond-mat/0403409), while its gaps are usually too narrow, and its spin splittings have had only one test against measurement (Sakano et al., arXiv:1205.3005)."}, "notes": ["The bands, and so the gap, were made self-consistent with spin–orbit coupling, with no atom moved.", "The crystal has an inversion, which with time reversal keeps every level twofold, so no band's spins are split."], "caution": "The crystal's structure or ground state is in some doubt; see the notes after the results.", "structure": {"cell": {"a": 7.771, "b": 4.512, "c": 7.828, "beta": 108.79}, "sites": [["Sr", "2m", 0.2668, 0, 0.7786], ["Sr", "2n", 0.2501, 0.5, 0.2315], ["As", "1a", 0, 0, 0], ["Se", "1e", 0.5, 0.5, 0], ["Se", "1g", 0.5, 0, 0.5], ["I", "1f", 0, 0.5, 0.5]], "relaxed_in": "r²SCAN+rVV10", "starting_structure": "a calculated one from the Alexandria database"}, "values": {"r²SCAN_gap_without_the_coupling_eV": 0.86, "r²SCAN_gap_with_the_coupling_eV": 0.83, "valence_top_at": "Γ", "conduction_bottom_at": "Γ", "valence_spin_splitting_meV": 0, "valence_spin_splitting_coefficient_α_eV_Å": 0, "conduction_spin_splitting_meV": 0, "conduction_spin_splitting_coefficient_α_eV_Å": 0}, "ground_state": {"method": "r²SCAN+rVV10", "program": "dft", "energy_above_hull_meV_per_atom": 59, "magnetic_order": "none"}, "notes_on_the_results": {"notes": ["Without the coupling, neither edge is a threefold level that lies clear of the other bands, so no split-off energy is given.", "The remaining notes are on the crystal's structure and ground state.", "At its size, the gap in r²SCAN+rVV10 is typically 20 to 40% too narrow, by our tests, and can be under half the real one."]}, "run_times": {"this_property": ["r²SCAN single point, 2 runs (8 atoms): 13 s (32 k-points) and 22 s (144 k-points) on 4 vCPUs (Intel Xeon).", "r²SCAN single point with band energies (8 atoms, 96 k-points, bands at 162 k-points): 15 s on 16 vCPUs (Intel Xeon).", "r²SCAN single point with band energies (8 atoms, 96 k-points, bands at 5 k-points): 17 s on 4 vCPUs (Intel Xeon).", "r²SCAN+SOC single point with band energies (8 atoms, 54 k-points, with a search for the band edges over many further k-points): 11 s on 16 vCPUs (Intel Xeon).", "Together these used 10 vCPU-minutes."]}}